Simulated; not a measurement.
{"formula": "CrAl10", "space_group": "Fd-3m", "property": "magnetic ordering temperature, exchange couplings and magnons", "method": {"name": "r²SCAN linear response, with a classical Monte Carlo", "program": "The DFT code and UppASD 6.0.2"}, "notes": ["The spins are turned slightly, with all the electrons free to relax, and the energy is mapped on E = −Σ J e·e over pairs of unit vectors, so a positive J favours parallel spins.", "The Curie–Weiss temperature is much rougher than an ordering temperature, and can have the wrong sign where couplings compete.", "A coupling's neighbours are the number of such pairs that an atom of its first site has, on average.", "The remaining notes are on the crystal's structure and ground state.", "r²SCAN puts the magnetic metals Cr, Fe and Co too low in energy beside many of their compounds, so one that has been made can seem unstable, most of all where that element is among its competing phases.", "r²SCAN can give a metal moments that are too large, or that the real one lacks, and can choose the wrong order."], "caution": "Some of these results are doubtful; see the notes after them.", "values": {"curie_temperature_K": 145, "mean_field_temperature_K": 216, "curie_weiss_temperature_K": 216, "model_keeps_the_order": true, "magnon_bandwidth_meV": 160, "mean_spins_with_what_they_induce_μB": {"Cr": 1.21}, "chief_couplings": [{"pair": "Cr–Cr", "distance_Å": 5.04, "neighbours": 6, "J_meV": 9.7}, {"pair": "Cr–Cr", "distance_Å": 8.74, "neighbours": 12, "J_meV": -2.1}, {"pair": "Cr–Cr", "distance_Å": 10.09, "neighbours": 6, "J_meV": 1.9}, {"pair": "Cr–Cr", "distance_Å": 10.09, "neighbours": 6, "J_meV": -0.6}, {"pair": "Cr–Cr", "distance_Å": 11.28, "neighbours": 12, "J_meV": 1.0}, {"pair": "Cr–Cr", "distance_Å": 13.35, "neighbours": 24, "J_meV": 0.4}, {"pair": "Cr–Cr", "distance_Å": 17.47, "neighbours": 12, "J_meV": -0.7}, {"pair": "Cr–Cr", "distance_Å": 17.47, "neighbours": 6, "J_meV": -0.2}, {"pair": "Cr–Cr", "distance_Å": 17.47, "neighbours": 6, "J_meV": 0.2}]}, "structure": {"origin_choice": 2, "cell": {"a": 14.267}, "sites": [["Cr", "16c", 0, 0, 0], ["Al", "16d", 0.5, 0.5, 0.5], ["Al", "48f", 0.263, 0.125, 0.125], ["Al", "96g", 0.0594, 0.0594, 0.8239]], "relaxed_in": "r²SCAN", "starting_structure": "a guess, made by putting other elements into another crystal's structure, and relaxing or resizing it with learned potentials"}, "ground_state": {"method": "r²SCAN", "program": "dft", "energy_above_hull_meV_per_atom": 51, "magnetic_order": "ferromagnetic"}, "notes_on_the_results": {"notes": ["In this calculation it is a metal.", "All of one atom's couplings add up to: Cr +55.7 meV. The model fades them out between 12 and 24 Å, and each sum is of the faded ones, though the chief couplings are given whole.", "In the model this order is stable against every small turn, so no spiral, canting or other order lies lower.", "Couplings that oppose this order cancel 42% of those that favour it. The Monte Carlo's figure is sensitive to errors in that share.", "The magnons are from linear spin-wave theory without anisotropy, and the stiffness D of ħω = Dq² is 472 meV Å². That is an exchange stiffness A of 1.3 pJ/m. But the long waves depend too much on distant couplings for that to be given as a value. The higher magnons would be broadened by the electrons' spin flips.", "The response is on a k-mesh of 125 points, with a smearing of 0.1 eV.", "A metal's distant couplings converge slowly. In our test on 142 metals of up to 16 atoms, by the force theorem, a k-mesh 1.5 times as fine, with the couplings faded out by 36 Å, changed the mean-field temperature by a median 1%. It changed those stiffnesses and magnon speeds that we would give as values by a median 3%, and one in ten by over 14%, and it reversed the order's stability against small turns in 9 of the metals."]}, "run_times": {"this_property": ["r²SCAN single point (44 atoms, 3×3×3 k-mesh, spin-polarised, light settings): 10 s on 16 vCPUs (AMD EPYC).", "r²SCAN single point with exchange couplings (44 atoms, 5×5×5 k-mesh, spin-polarised): 14 min on 16 vCPUs (Intel Xeon).", "UppASD, classical Heisenberg Monte Carlo temperature scan with the model's ground state and spin waves (4 spins and 612 couplings per cell, supercells of some thousands of spins): 3.4 min on 2 vCPUs (AMD EPYC).", "Together these used 3.9 vCPU-hours."]}}